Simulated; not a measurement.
{"property": "segregation of a dopant, solute or vacancy to a planar fault", "host": "Ir", "host_structure": "fcc", "fault": "intrinsic stacking fault on (1 1 1)", "guest": "Mo on a site of Ir", "series": ["Guests on sites of Ir at the intrinsic stacking fault on (1 1 1) in fcc Ir"], "definition": "A segregation energy is that of the cell with the guest at a site, less that with it at the reference, 12.2 Å from the fault's middle. A negative one means that the fault binds the guest.", "method": "r²SCAN, with plane waves and PAW, in a fixed periodic cell of 132 sites, in which the faults lie 24 Å apart and the guest 9.4 Å from its images. The learned potential PET-MAD, which knows no charge, relaxed 15 starts, with the guest or its neighbours pushed off each site. r²SCAN relaxed every atom, from each ideal site, keeping each start's symmetry. The plane waves faded out smoothly about a cutoff of 570 eV, with Gaussian smearing of 0.2 eV, and energies are taken to zero width. It was relaxed on 4×4×1 k-points, and its energy is on 7×7×2. The DFT code's search for lower electronic states ran on each final structure, on the coarser mesh, and included magnetic ones. PBEsol and RPBE repeated the main sites as single points on r²SCAN's structures, at 330 and 330 eV. The structures were scaled by 0.996 for PBEsol and 1.011 for RPBE, which brings the pure host to that functional's own volume. There is no spin–orbit coupling, and no vibration or temperature. Neighbours are listed out to 3.32 Å, or to 1.22 times the nearest one's distance if that is more.", "known_errors": "No segregation energy has been checked directly. The changes that they imply in an intrinsic fault's energy missed their check against four measured alloys of Cu and Ag, with 5 to 10% of solute: all fell, as measured, but the median error was 75% (8 mJ/m²), and the three of Cu fell too far. Wider or longer cells, or denser k-meshes, moved the energies of ten substitutional solutes in nonmagnetic elemental metals by 0.005 eV (5%) on average, and at most by 0.02. Larger cells weren't tried in compounds. A search with three times the starts and no symmetry changed one of 13 cases drawn at random, none of them an interstitial, by over 0.01 eV. That was Ni in TiN, by 0.06, which can leave its site in several directions. A metal's expansion is an estimate, corrected by the finer mesh's stress and a guessed stiffness, and can differ by 0.05 Å from its relaxed structure's.", "segregation_energy_on_the_site_nearest_the_fault's_middle_eV": {"r2SCAN": -0.285, "PBEsol": -0.262, "RPBE": -0.243}, "agreement": "The methods agree on the sign. They span 0.042, or 16% of their mean size.", "sites": [{"height_ang": -1.12, "segregation_energy_eV": {"r2SCAN": -0.285, "PBEsol": -0.262, "RPBE": -0.243}, "r2SCAN": {"without_the_guest": {"stacking": "hexagonal", "neighbours_ang": "9 Ir at 2.718, 3 Ir at 2.741", "bader_charge_e": -0.02}, "neighbours_ang": "3 Ir at 2.698, 9 Ir at 2.711", "move_off_the_site_ang": 0.03, "bader_charge_e": 1.22, "segregation_on_the_coarser_mesh_eV": -0.307}}, {"height_ang": -3.34, "segregation_energy_eV": {"r2SCAN": -0.179, "PBEsol": -0.155, "RPBE": -0.149}, "r2SCAN": {"without_the_guest": {"stacking": "cubic", "neighbours_ang": "6 Ir at 2.715, 6 Ir at 2.719", "bader_charge_e": 0.02}, "neighbours_ang": "3 Ir at 2.686, 6 Ir at 2.696, 3 Ir at 2.729", "move_off_the_site_ang": 0.04, "bader_charge_e": 1.23, "segregation_on_the_coarser_mesh_eV": -0.17}}, {"height_ang": -5.55, "segregation_energy_eV": {"r2SCAN": 0.024}, "r2SCAN": {"without_the_guest": {"stacking": "cubic", "neighbours_ang": "3 Ir at 2.713, 9 Ir at 2.720", "bader_charge_e": 0.0}, "neighbours_ang": "9 Ir at 2.700, 3 Ir at 2.705", "move_off_the_site_ang": 0.0, "bader_charge_e": 1.22, "segregation_on_the_coarser_mesh_eV": 0.057}}, {"height_ang": -10.0, "segregation_energy_eV": {"r2SCAN": -0.008}, "r2SCAN": {"without_the_guest": {"stacking": "cubic", "neighbours_ang": "12 Ir at 2.719", "bader_charge_e": 0.0}, "neighbours_ang": "12 Ir at 2.702", "move_off_the_site_ang": 0.0, "bader_charge_e": 1.22, "segregation_on_the_coarser_mesh_eV": 0.01}}, {"height_ang": -12.22, "role": "the reference", "stands_at_eV": 0.0, "r2SCAN": {"without_the_guest": {"stacking": "cubic", "neighbours_ang": "12 Ir at 2.719", "bader_charge_e": 0.0}, "neighbours_ang": "12 Ir at 2.702", "move_off_the_site_ang": 0.0, "bader_charge_e": 1.22}}], "change_in_the_fault's_energy_for_each_percent_of_those_sites_mJ_per_m2": {"about": "It's an estimate for dilute guests spread at random, with no segregation. One part sums the energies on the 6 atomic planes of Ir nearest the fault, and is uncertain by about 1.2, from the reference alone. The other is from the clean fault's energies in the DFT code under biaxial strains of ±2%, as each per cent changes the lattice by +0.021%, taken as alike along all axes.", "r2SCAN": -22.4, "its_parts": {"from_the_sites": -22.0, "from_the_lattice": -0.4}}, "relaxation_volume_at_the_reference_from_the_cell's_pressure_r2SCAN_ang3": 0.9, "clean_fault_r2SCAN": {"energy_mJ_per_m2": 437, "expansion_along_the_normal_ang": 0.01, "volume_for_each_site_ang3": 14.22}, "perfect_crystal_r2SCAN": {"space_group": "Fm-3m (225)", "unstrained_cell_to_which_the_indices_refer": {"a_ang": 3.845, "b_ang": 3.845, "c_ang": 3.845, "alpha": 90.0, "beta": 90.0, "gamma": 90.0}, "bulk_modulus_at_fixed_shape_and_sites_GPa": 377}, "structures_r2SCAN": {"about": "The atoms are those nearest the guest, in Å from it, with z along the fault's normal.", "cell_ang": [[8.157, -4.709, 0.0], [0.0, 9.419, 0.0], [0.0, 0.0, 24.431]], "at_a_height_of_-1.12_ang": ["Mo 0.000 0.000 0.000", "Ir 1.370 0.791 2.186", "Ir 0.000 -1.581 2.186", "Ir -1.370 0.791 2.186", "Ir 1.346 0.777 -2.217", "Ir 0.000 -1.554 -2.217", "Ir -1.346 0.777 -2.217", "Ir 1.355 2.349 -0.031", "Ir 2.711 -0.001 -0.031", "Ir -1.357 -2.347 -0.031", "Ir 1.357 -2.347 -0.031", "Ir -2.711 -0.001 -0.031", "Ir -1.355 2.349 -0.031", "Ir -2.721 -1.571 2.217", "Ir 2.721 -1.571 2.217", "Ir 0.000 3.142 2.217", "Ir -2.719 -1.570 -2.243", "Ir 2.719 -1.570 -2.243", "Ir 0.000 3.139 -2.243", "Ir 0.000 0.000 4.422", "Ir 1.362 -3.924 2.212", "Ir -2.718 3.141 2.212", "Ir 4.078 2.354 -0.033", "Ir 0.000 -4.709 -0.033", "Ir -4.078 2.354 -0.033", "Ir 2.719 3.136 -2.246", "Ir 4.076 0.787 -2.246", "Ir -1.356 -3.923 -2.246", "Ir 1.356 -3.923 -2.246", "Ir -4.076 0.787 -2.246"], "at_the_reference": ["Mo 0.000 0.000 0.000", "Ir 1.350 2.339 0.000", "Ir 2.700 0.000 0.000", "Ir -1.350 -2.339 0.000", "Ir 1.350 -2.339 0.000", "Ir -2.700 0.000 0.000", "Ir -1.350 2.339 0.000", "Ir 1.352 0.780 -2.208", "Ir -1.352 -0.780 2.208", "Ir 1.352 -0.780 2.208", "Ir 0.000 -1.561 -2.208", "Ir 0.000 1.561 2.208", "Ir -1.352 0.780 -2.208", "Ir 2.721 1.571 2.219", "Ir -2.721 -1.571 -2.219", "Ir 0.000 -3.142 2.219", "Ir 2.721 -1.571 -2.219", "Ir -2.721 1.571 2.219", "Ir 0.000 3.142 -2.219", "Ir 1.357 0.784 4.437", "Ir -1.357 -0.784 -4.437", "Ir 0.000 -1.567 4.437", "Ir 1.357 -0.784 -4.437", "Ir -1.357 0.784 4.437", "Ir 0.000 1.567 -4.437", "Ir -4.078 -0.787 2.219", "Ir 2.721 3.138 -2.219", "Ir -2.721 -3.138 2.219", "Ir 4.078 0.787 -2.219", "Ir 4.078 2.355 0.000"]}, "run_times": ["r²SCAN relaxation of the perfect crystal, in the DFT code (1 atoms): 14 s on 8 vCPUs (AMD EPYC).", "r²SCAN relaxation of a fault, with single points of it and of the perfect crystal, in the DFT code, in which at least one calculation stopped for want of memory (11 atoms): 489 s on 16 vCPUs (AMD EPYC).", "a search of a guest's sites and forms on the learned potential PET-MAD (132 atoms): 70 s on 16 vCPUs (AMD EPYC).", "r²SCAN runs of the wide cell without a guest, in the DFT code, 2 runs (132 atoms): 139 to 470 s each on 16 vCPUs (AMD EPYC).", "r²SCAN relaxation and single point of a guest at one site, in the DFT code, 5 runs (132 atoms): 1,887 to 3,082 s each on 16 vCPUs (AMD EPYC, Intel Xeon).", "PBEsol search for the perfect crystal's volume, in the DFT code (1 atoms): 5 s on 8 vCPUs (AMD EPYC).", "PBEsol single points on r²SCAN's structures, in the DFT code, 3 runs (132 atoms): 383 to 897 s each on 16 vCPUs (AMD EPYC).", "RPBE search for the perfect crystal's volume, in the DFT code (1 atoms): 4 s on 8 vCPUs (AMD EPYC).", "RPBE single points on r²SCAN's structures, in the DFT code, 3 runs (132 atoms): 338 to 762 s each on 16 vCPUs (AMD EPYC, Intel Xeon)."]}